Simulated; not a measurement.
{"formula": "Y2W3O12", "space_group": "Pbcn", "property": "point defect", "of": {"defect": "Zr on Y's site"}, "method": {"name": "HSE06 supercell at one k-point, with the atoms held where r²SCAN left them after a search in PBEsol, and corrected for its size", "program": "VASP 6.6.1, with our DFT code for the band gap and the permittivities, and pydefect 0.10.1 for the correction", "known_error": "Twenty donors' levels were 0.13 eV from measured ones on average, but the eight deeper than 0.1 eV were 0.3 off and the worst 1.2."}, "notes": ["Charges from +1 to −3 were calculated, in a supercell of 68 atoms whose images lie 10.1 Å apart. There, at one mean-value k-point, away from Γ, VASP relaxed 18 defect structures with PBEsol, and then, with r²SCAN, the best at each charge that the defect held. A relaxation stops, often at its first step in the second functional, once it is predicted to gain under 4 meV more in the first or 8 meV in the second, and that gain is counted. One that runs out of steps may have up to 50 meV left. The size correction (after Kumagai and Oba) uses a static permittivity of 5.9 to 6.3 by axis.", "Where Zr has a partly filled d or f shell, its levels are less sure, since its structures and spins are r²SCAN's, and a hybrid too can misplace such a shell.", "Each charge's spin was chosen in PBEsol, at a k-point that splits degenerate levels, so a higher one may be the true one. Only the nearest neighbours are listed, so longer bonds may be left out.", "The remaining notes are on the crystal's structure and ground state.", "A real form can lie above another if it is made at high pressure or temperature. DFT can also misrank two forms, as r²SCAN puts rutile above anatase, and hcp Co above bcc.", "In a wide-gap oxide of Ti, V, Nb, Ta, Mo or W, the gap in r²SCAN is typically 0 to 15% below the measured edge of absorption, by our tests."], "caution": "Some of these results are doubtful; see the notes after them.", "values": {"host_band_gap_eV": 6.16, "stable_charges": [1, 0, -1], "transition_levels": [{"charges": "+1/0", "above_valence_band_eV": 5.22, "below_conduction_band_eV": 0.93}, {"charges": "0/-1", "above_valence_band_eV": 5.95, "below_conduction_band_eV": 0.21}]}, "structure": {"cell": {"a": 14.05, "b": 10.05, "c": 10.158}, "sites": [["Y", "8d", 0.1179, 0.2508, 0.032], ["W", "4c", 0, 0.5256, 0.25], ["W", "8d", 0.143, 0.1085, 0.3844], ["O", "8d", 0.0329, 0.1802, 0.431], ["O", "8d", 0.0616, 0.3727, 0.8646], ["O", "8d", 0.0831, 0.4232, 0.1662], ["O", "8d", 0.139, 0.0658, 0.9121], ["O", "8d", 0.1627, 0.1394, 0.2145], ["O", "8d", 0.236, 0.18, 0.4794]], "relaxed_in": "r²SCAN", "starting_structure": "a calculated one from the Materials Project"}, "ground_state": {"method": "r²SCAN", "program": "our DFT code", "energy_above_hull_meV_per_atom": 17, "magnetic_order": "none"}, "notes_on_the_results": {"notes": ["VASP then ran HSE06 on four of the defect's structures and on the perfect cell, with the atoms held. Those are the states that were stable in r²SCAN or might become so, and the hybrid hasn't tested any other charge. The valence-band top is the perfect cell's highest level, moved by r²SCAN's step from its k-point to the true top, and the gap of 6.2 eV is HSE06's by our DFT code. These values leave out spin–orbit coupling, which narrows the ground state's gap by 0.02 eV.", "As the Fermi level rises through the gap, the defect's charge goes from +1 to 0, then −1. (+1/0) lies 5.22 eV above the valence-band top and 0.93 eV below the conduction-band bottom. (0/−1) lies 5.95 eV above the valence-band top and 0.21 eV below the conduction-band bottom.", "Counting from the valence-band top, the study from r²SCAN's energies, in the same gap, has (+1/0) at 5.08 eV; (0/−1) at 5.70 eV.", "At a charge of +1, it has 6 O at 2.08 to 2.12 Å, where Y had 6 O at 2.23 to 2.27 Å. At a charge of 0, with one unpaired electron and 32% of the atoms' spin on one Zr, it has 6 O at 2.10 to 2.14 Å, where Y had 6 O at 2.23 to 2.27 Å. At a charge of −1, with two unpaired electrons and 73% of the atoms' spin on one Zr and five W, it has 6 O at 2.10 to 2.15 Å, where Y had 6 O at 2.23 to 2.27 Å.", "In the study in r²SCAN, the last electron at a charge of −1 is bound hardly more deeply, if at all, than one that traps itself in the perfect crystal, which gains 0.78 eV with its self-interaction avoided. So it may belong or pass to the host, and that charge may not be stable. In such a compound of W, HSE06's gap may be too wide as well as too narrow, and the levels' depths err with it.", "The remaining notes are on the crystal's structure and ground state.", "The crystal lies 17 meV per atom above another structure of this formula, one built by analogy in space group C2/c."]}, "run_times": {"this_property": ["Our DFT code, r²SCAN single point (68 atoms, 8 k-points): 15 s on 16 vCPUs (AMD EPYC).", "Our DFT code, HSE06 single point with band energies (68 atoms, 4 k-points, bands at 3 k-points): 12 min on 32 vCPUs (AMD EPYC).", "Our DFT code, r²SCAN single point with band energies (68 atoms, 18 k-points, bands at 4 k-points): 21 s on 16 vCPUs (AMD EPYC).", "Our DFT code, r²SCAN DFPT Γ-point phonons, permittivity and Born charges with their ground state (68 atoms, 8 k-points, further k-points of its own for the field's response): 7.8 min on 16 vCPUs (AMD EPYC).", "pydefect, finite-size charge corrections, 23 runs: 2 to 4 s each on 4 vCPUs (Intel Xeon), summing to 71 s.", "Its runs, timed or not, include those on the perfect crystal, and the semilocal search for the defect's structures."]}}